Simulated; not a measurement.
{"material": "amorphous Lu₁O₁.₂₉N₀.₁₄ on 4H-SiC", "family": "amorphous insulators on GaN and silicon carbide", "design": {"channel": "4H-SiC", "host": "Lu", "guest": null, "share": 0.5, "nitrogen": 0.1}, "what": "one cell of amorphous Lu₁O₁.₂₉N₀.₁₄", "formula": "Lu42N6O54", "method": "Quenched from the melt with the learned potential PET-MAD, which also gave the vibrations, and relaxed with its cell in r²SCAN (our DFT code). The gap with vibrations is from one snapshot, so its difference from the gap at rest is noisy. A gap is at Γ. It passes over one filled level for every 20 anions, and up to as many empty ones that are spread over fewer than ten atoms. The optical permittivity is from r²SCAN in VASP.", "check_against_measurements": {"summary": "Barriers for holes were compared with 18 photoemission values from three groups, mostly of simple oxides on GaN. A change of insulator within one group's values was 0.63 eV off, against 1.03 eV for predicting no change, but among the metal oxides alone it was hardly better than predicting no change. Barriers for electrons failed the same check (1.6 eV off, no better than no change), and oxynitrides, the interface's own dipole and the other properties are unchecked.", "properties": {"barrier for holes": {"bar": "missed, with an error in a change of 0.63 eV, where 0.5 was allowed and predicting no change gives 1.03", "least_change_taken_as_resolved": "0.65 eV"}}, "failed": {"barrier for electrons": "an error in a change of 1.63 eV, against a bar of 0.50 and 1.60 for predicting no change"}}, "known_limit": "Against 12 measured cases on GaN and SiC, ten of this method's conduction edges were within about 0.8 eV, as often high as low. MgO's was about 3 eV too low, and that of an oxide of Al and Ti 1.5 eV too high. So a change in the barrier for electrons between insulators was no better than predicting none.", "caveats": ["By our own rule, a cell is partly crystallised if its cations' strongest Bragg peak is over half a perfect crystal's. Glassy ones have 0.15 to 0.4 of it, and some lie between.", "The hybrid's gaps of these glasses can miss those of real films by about 2 eV either way. Silica's is 9.9 eV against a measured 8.9 (Afanas'ev and Stesmans, 2000), and MgO's barriers on GaN are 2.3 eV for holes and 0.1 for electrons, against a measured 1.2 and 2.8 (Supardan and colleagues, 2019)."], "quench_ps": 14.1, "partly_crystallised": true, "density_g_cm3": 9.147, "optical_permittivity_zz": 3.873, "gap_ev": {"r2scan": 2.65, "hse06": 3.508, "dielectric_dependent_pbe0": 4.293, "dielectric_dependent_pbe0_with_vibrations": 4.068}, "cations": {"Lu": {"anions_around": 5.738, "median_bond_angstrom": 2.222}}, "largest_force_left_ev_angstrom": 0.05, "structure_from_learned_potential": {"lattice_angstrom": [[11.453, 0.0, 0.0], [0.0, 11.453, 0.0], [0.0, 0.0, 11.453]], "sites_fractional": [["O", 0.8318, 0.8913, 0.8094], ["Lu", 0.3803, 0.096, 0.4294], ["Lu", 0.5089, 0.159, 0.9401], ["O", 0.9757, 0.2843, 0.2976], ["Lu", 0.4855, 0.878, 0.9406], ["O", 0.9903, 0.1444, 0.5659], ["O", 0.6152, 0.7371, 0.8964], ["Lu", 0.6286, 0.2794, 0.4135], ["O", 0.6914, 0.3685, 0.5605], ["O", 0.3149, 0.6792, 0.3584], ["Lu", 0.2152, 0.6807, 0.5319], ["O", 0.2031, 0.3287, 0.6421], ["O", 0.7127, 0.5413, 0.0347], ["O", 0.2055, 0.186, 0.8278], ["Lu", 0.4062, 0.8844, 0.6154], ["Lu", 0.9669, 0.6464, 0.1288], ["O", 0.3741, 0.0332, 0.9821], ["N", 0.6547, 0.1762, 0.0601], ["Lu", 0.8174, 0.2309, 0.1643], ["O", 0.1162, 0.036, 0.0027], ["O", 0.0925, 0.7867, 0.4481], ["Lu", 0.3872, 0.3223, 0.2055], ["O", 0.9559, 0.5958, 0.9471], ["Lu", 0.0309, 0.2048, 0.9173], ["N", 0.356, 0.0684, 0.6248], ["O", 0.6214, 0.6067, 0.6594], ["O", 0.8744, 0.067, 0.0972], ["O", 0.6254, 0.8925, 0.33], ["O", 0.2375, 0.2571, 0.1026], ["O", 0.5918, 0.9006, 0.6091], ["Lu", 0.854, 0.2712, 0.6751], ["Lu", 0.573, 0.4055, 0.7233], ["Lu", 0.9719, 0.7547, 0.8563], ["N", 0.1225, 0.024, 0.2616], ["O", 0.5552, 0.1205, 0.4829], ["O", 0.243, 0.4009, 0.2941], ["O", 0.3793, 0.6918, 0.9581], ["Lu", 0.2229, 0.9833, 0.8553], ["O", 0.463, 0.4553, 0.86], ["Lu", 0.7378, 0.7449, 0.3786], ["Lu", 0.1789, 0.1408, 0.6413], ["O", 0.0943, 0.6765, 0.6805], ["O", 0.4251, 0.4317, 0.6039], ["O", 0.2198, 0.5034, 0.8084], ["O", 0.164, 0.5129, 0.4915], ["Lu", 0.0849, 0.4659, 0.6847], ["Lu", 0.4652, 0.7817, 0.2871], ["O", 0.7545, 0.4079, 0.7776], ["Lu", 0.5534, 0.0957, 0.6765], ["Lu", 0.0922, 0.369, 0.1565], ["Lu", 0.9088, 0.0113, 0.6841], ["O", 0.3623, 0.9078, 0.4207], ["Lu", 0.3163, 0.3501, 0.7896], ["Lu", 0.2006, 0.8662, 0.3192], ["N", 0.9463, 0.3219, 0.0464], ["Lu", 0.6878, 0.79, 0.7355], ["O", 0.7255, 0.1338, 0.3207], ["O", 0.1636, 0.5581, 0.1142], ["Lu", 0.4876, 0.5933, 0.5387], ["Lu", 0.9543, 0.7425, 0.5601], ["O", 0.4977, 0.2448, 0.7742], ["N", 0.5875, 0.0177, 0.8483], ["O", 0.4248, 0.1216, 0.2297], ["O", 0.5843, 0.6421, 0.3803], ["Lu", 0.0074, 0.9474, 0.1198], ["Lu", 0.7861, 0.5298, 0.6293], ["O", 0.796, 0.6775, 0.2214], ["O", 0.884, 0.134, 0.8237], ["Lu", 0.518, 0.5721, 0.9854], ["O", 0.1528, 0.7918, 0.9137], ["Lu", 0.0527, 0.1469, 0.3863], ["Lu", 0.8978, 0.4357, 0.3864], ["Lu", 0.6432, 0.5315, 0.2129], ["Lu", 0.2357, 0.7249, 0.0668], ["Lu", 0.7011, 0.0065, 0.4685], ["Lu", 0.1781, 0.5677, 0.3012], ["O", 0.5549, 0.6948, 0.1449], ["O", 0.2176, 0.1924, 0.45], ["O", 0.3586, 0.8666, 0.7986], ["Lu", 0.7558, 0.0337, 0.9464], ["Lu", 0.8566, 0.4436, 0.9327], ["O", 0.9307, 0.4152, 0.5721], ["O", 0.9852, 0.3522, 0.7982], ["Lu", 0.6031, 0.0509, 0.1976], ["O", 0.8488, 0.6183, 0.4698], ["N", 0.3675, 0.699, 0.6273], ["O", 0.0012, 0.5206, 0.2663], ["O", 0.8322, 0.8743, 0.5169], ["Lu", 0.7171, 0.7508, 0.0577], ["O", 0.7389, 0.3881, 0.2947], ["O", 0.4499, 0.3147, 0.3818], ["O", 0.8525, 0.6822, 0.7137], ["O", 0.3291, 0.8552, 0.1701], ["Lu", 0.2791, 0.6826, 0.7988], ["O", 0.6398, 0.9193, 0.0689], ["O", 0.7488, 0.1134, 0.6207], ["Lu", 0.2631, 0.0744, 0.1286], ["Lu", 0.2899, 0.3674, 0.4805], ["O", 0.4919, 0.4555, 0.137], ["O", 0.9015, 0.8084, 0.0318], ["O", 0.0917, 0.7738, 0.1888], ["O", 0.0887, 0.9786, 0.7222]]}, "structure_after_r2scan": {"lattice_angstrom": [[11.316, 0.016, 0.23], [0.016, 11.529, -0.035], [0.23, -0.035, 11.55]], "sites_fractional": [["O", 0.8341, 0.8905, 0.8093], ["Lu", 0.3793, 0.0853, 0.4361], ["Lu", 0.5116, 0.1558, 0.9442], ["O", 0.9766, 0.2872, 0.2976], ["Lu", 0.4842, 0.8749, 0.9465], ["O", 0.9925, 0.1457, 0.5673], ["O", 0.6197, 0.7371, 0.8983], ["Lu", 0.6295, 0.281, 0.4147], ["O", 0.6923, 0.3794, 0.5529], ["O", 0.3048, 0.6852, 0.3446], ["Lu", 0.2182, 0.6868, 0.5288], ["O", 0.2027, 0.3285, 0.6427], ["O", 0.7122, 0.5414, 0.0331], ["O", 0.201, 0.1861, 0.829], ["Lu", 0.4082, 0.8781, 0.6148], ["Lu", 0.9678, 0.6472, 0.1289], ["O", 0.3746, 0.0325, 0.982], ["N", 0.6542, 0.1714, 0.0656], ["Lu", 0.8158, 0.2331, 0.1609], ["O", 0.1237, 0.0325, 0.0043], ["O", 0.0895, 0.7887, 0.4486], ["Lu", 0.3902, 0.3207, 0.2067], ["O", 0.9554, 0.6001, 0.9474], ["Lu", 0.0206, 0.1961, 0.9234], ["N", 0.3524, 0.0606, 0.6285], ["O", 0.6225, 0.6137, 0.6597], ["O", 0.8911, 0.0841, 0.0704], ["O", 0.6268, 0.8902, 0.3348], ["O", 0.2417, 0.257, 0.1046], ["O", 0.5929, 0.9033, 0.6093], ["Lu", 0.8598, 0.2705, 0.6757], ["Lu", 0.5728, 0.3956, 0.7246], ["Lu", 0.9754, 0.7559, 0.8542], ["N", 0.1146, 0.0259, 0.2621], ["O", 0.5533, 0.1229, 0.4836], ["O", 0.2405, 0.3979, 0.2959], ["O", 0.3819, 0.6915, 0.9561], ["Lu", 0.2288, 0.9854, 0.8512], ["O", 0.46, 0.4585, 0.8563], ["Lu", 0.7335, 0.7392, 0.3802], ["Lu", 0.1761, 0.1412, 0.6452], ["O", 0.0941, 0.68, 0.6815], ["O", 0.4269, 0.4213, 0.6097], ["O", 0.217, 0.5039, 0.8067], ["O", 0.1722, 0.5164, 0.4953], ["Lu", 0.086, 0.4687, 0.6835], ["Lu", 0.4626, 0.7803, 0.2864], ["O", 0.7532, 0.4071, 0.7777], ["Lu", 0.5517, 0.0903, 0.6803], ["Lu", 0.0925, 0.371, 0.1545], ["Lu", 0.9068, 0.0096, 0.6801], ["O", 0.3568, 0.9023, 0.4218], ["Lu", 0.3121, 0.3489, 0.7893], ["Lu", 0.1942, 0.8666, 0.3164], ["N", 0.9465, 0.3299, 0.0466], ["Lu", 0.6884, 0.7921, 0.7357], ["O", 0.7301, 0.1305, 0.3168], ["O", 0.1627, 0.5605, 0.1159], ["Lu", 0.4946, 0.5815, 0.5425], ["Lu", 0.9506, 0.7409, 0.5601], ["O", 0.4948, 0.2401, 0.7797], ["N", 0.5916, 0.0152, 0.8501], ["O", 0.4214, 0.1223, 0.2371], ["O", 0.5788, 0.639, 0.378], ["Lu", 0.0056, 0.9509, 0.1185], ["Lu", 0.787, 0.5307, 0.6344], ["O", 0.7912, 0.6753, 0.2203], ["O", 0.879, 0.1348, 0.8189], ["Lu", 0.5208, 0.5699, 0.9815], ["O", 0.1558, 0.7891, 0.9135], ["Lu", 0.0571, 0.1547, 0.3877], ["Lu", 0.8897, 0.4349, 0.3877], ["Lu", 0.637, 0.5283, 0.2111], ["Lu", 0.2364, 0.7273, 0.0678], ["Lu", 0.7036, 0.0074, 0.4671], ["Lu", 0.175, 0.5643, 0.3036], ["O", 0.5496, 0.6908, 0.1441], ["O", 0.2244, 0.1929, 0.4511], ["O", 0.3669, 0.8629, 0.7983], ["Lu", 0.7595, 0.0273, 0.9438], ["Lu", 0.8597, 0.4467, 0.9302], ["O", 0.9344, 0.4157, 0.5707], ["O", 0.9852, 0.3499, 0.7972], ["Lu", 0.6006, 0.0506, 0.2005], ["O", 0.8454, 0.6185, 0.4715], ["N", 0.3704, 0.693, 0.6224], ["O", 0.9951, 0.5235, 0.2691], ["O", 0.8332, 0.8779, 0.5264], ["Lu", 0.7166, 0.7489, 0.0581], ["O", 0.7366, 0.3868, 0.2895], ["O", 0.4608, 0.3384, 0.3761], ["O", 0.8531, 0.681, 0.7177], ["O", 0.332, 0.8595, 0.1666], ["Lu", 0.2824, 0.6787, 0.7988], ["O", 0.6376, 0.9173, 0.072], ["O", 0.7473, 0.117, 0.6181], ["Lu", 0.2631, 0.0751, 0.1312], ["Lu", 0.2934, 0.3681, 0.4806], ["O", 0.4904, 0.4528, 0.1297], ["O", 0.8999, 0.8136, 0.0338], ["O", 0.0857, 0.7792, 0.1876], ["O", 0.0868, 0.9828, 0.727]]}, "run_times": ["r²SCAN and HSE06 on the channel's crystal in our DFT code (8 atoms): 8 s on 16 vCPUs (Intel Xeon).", "melt, quench and vibrations of the glass with PET-MAD, 6 runs (102 atoms): 1,807 to 3,813 s each on 4 vCPUs (AMD EPYC).", "r²SCAN relaxation of the glass in our DFT code, 6 runs (102 atoms): 217 to 695 s each on 16 vCPUs (AMD EPYC).", "levels of the glass in our DFT code, once with HSE06 and twice with dielectric-dependent PBE0, 6 runs (102 atoms): 584 to 1,230 s each on 16 vCPUs (AMD EPYC, Intel Xeon).", "melt and quench of the insulator on the channel with PET-MAD, 10 runs (274 atoms): 590 to 1,756 s each on 16 vCPUs (AMD EPYC, Intel Xeon).", "r²SCAN relaxation of the stack in our DFT code, 10 runs (370 atoms): 278 to 887 s each on 16 vCPUs (AMD EPYC, Intel Xeon)."]}